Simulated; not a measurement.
{"formula": "Cd2VO3(PO4)", "space_group": "Cm", "property": "Bader charges", "method": {"name": "r²SCAN, with Bader's analysis of the density", "program": "our DFT code", "known_error": "In our tests on over 100 crystals, our DFT code's and VASP's mean charges of an element differed by 0.01 e in the median, and by about 0.3 e at most, in perchlorates, where our DFT code's match a calculation with all the electrons."}, "notes": ["Sites are numbered by element in the order of the structure's list, and are given only where an element's atoms differ by 0.05 e or more.", "A Bader charge is not an oxidation state: in a salt it's usually smaller, and in an alloy it also counts how the atoms share the space.", "Our own script averages the atoms' charges, and gives any maximum of the density on a bond between two like atoms of a non-metal or metalloid to those atoms.", "The remaining notes are on the crystal's structure and ground state.", "In our tests on thirteen oxides of pentavalent V, the gap in r²SCAN was from 13% narrower than the measured one to 30% wider, and more often wider."], "values": {"mean_charges_e": {"Cd": 1.44, "V": 2.3, "P": 3.88, "O": -1.3}, "charges_of_unlike_sites_e": {"O1": -1.04, "O2": -1.42, "O3": -1.51, "O4": -1.5, "O5": -1.05}, "mean_basin_volumes_Å3": {"Cd": 15.0, "V": 7.4, "P": 2.8, "O": 15.1}}, "structure": {"cell": {"a": 6.972, "b": 8.948, "c": 4.786, "beta": 102.44}, "sites": [["Cd", "4b", 0, 0.1944, 0], ["V", "2a", 0.2915, 0, 0.5864], ["P", "2a", 0.7305, 0, 0.4067], ["O", "2a", 0.133, 0, 0.2675], ["O", "2a", 0.5301, 0, 0.5077], ["O", "2a", 0.8914, 0, 0.6802], ["O", "4b", 0.2354, 0.3579, 0.2287], ["O", "4b", 0.2667, 0.1553, 0.7759]], "relaxed_in": "r²SCAN", "starting_structure": "a calculated one from the Open Quantum Materials Database"}, "ground_state": {"method": "r²SCAN", "program": "our DFT code", "energy_above_hull_meV_per_atom": 0, "magnetic_order": "none"}, "run_times": {"this_property": ["Our DFT code, r²SCAN single point with Bader charges (11 atoms, 288 k-points): 46 s on 4 vCPUs (Intel Xeon)."]}}